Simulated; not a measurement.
{"formula": "Mo2Mn3Fe", "space_group": "P6_3/mmc", "property": "a calculation that gave no result", "of": {"calculation": "magnetocrystalline anisotropy", "settings": {"functional": "r2SCAN", "self-consistent": false}}, "method": {"name": "magnetocrystalline anisotropy, for the crystal as relaxed in r²SCAN", "program": "dft"}, "notes": ["The remaining notes are on the crystal's structure and ground state.", "r²SCAN puts the magnetic metals Cr, Fe and Co too low in energy beside many of their compounds, so one that has been made can seem unstable, most of all where that element is among its competing phases.", "r²SCAN can give a metal moments that are too large, or that the real one lacks, and can choose the wrong order."], "caution": "The crystal's structure or ground state is in some doubt; see the notes after the results.", "structure": {"cell": {"a": 4.777, "c": 7.826}, "sites": [["Mo", "4f", "1/3", "2/3", 0.0652], ["Mn", "6h", 0.8296, 0.6592, 0.25], ["Fe", "2a", 0, 0, 0]], "relaxed_in": "r²SCAN", "starting_structure": "a calculated one from the Open Quantum Materials Database"}, "ground_state": {"method": "r²SCAN", "program": "dft", "energy_above_hull_meV_per_atom": 144, "magnetic_order": "ferrimagnetic"}, "notes_on_the_results": {"notes": ["The anisotropy is not settled, since the spins' response to spin–orbit coupling comes out unstable. An unstable response may be the method's fault, or the calculated collinear order may be no minimum.", "The remaining notes are on the crystal's structure and ground state.", "A non-collinear magnetic order, of which none was calculated, is likely to be lower.", "In its magnetic order, a distortion strains the crystal by up to 1.3% and shifts atoms by up to 0.02 Å, which is averaged out in the structure that is given."]}, "run_times": {"this_calculation": ["r²SCAN single point with force-theorem magnetic anisotropy, stopped by an error, 3 runs (12 atoms, 256 k-points, spin-polarised): 48 s to 2.0 min each on 16 vCPUs (AMD EPYC), summing to 3.7 min."]}}